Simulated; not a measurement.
{"formula": "AuGaI3Br", "space_group": "P1", "property": "relaxed structure and formation energy", "method": {"name": "r²SCAN+rVV10", "program": "our DFT code", "known_error": "On layered crystals in our tests, it missed measured formation enthalpies by 0.08 eV per atom and volumes by 1.9% on average. Its competing phases and elements may have used any of our builds. Put on one zero, their energies agreed within 0.13 meV per atom in nine of ten, but about one magnetic run in fifty ended in another state."}, "notes": ["The values with spin–orbit coupling rest on a further run, with no atom moved. All the others leave it out. In our tests on six compounds, our DFT code and VASP differed by 0.01 eV per atom on average in the coupling's effect on the formation energy.", "The hull is built from a list of measured and predicted phases of these elements, in the same method. Most of those were relaxed by a learned potential and then loosely by DFT, which in a few left the potential's cell as it was.", "In our tests the cohesive energies of 22 transition metals missed by 0.4 eV per atom on average, and a compound carries its elements' errors in proportion.", "A label such as I1 counts that element's sites, in the structure's order.", "Our list of phases has no other structure of this formula, so none was compared.", "In our tests on compounds of Rh, Ir, Pd, Pt or Au with oxygen or a halogen, the gap in r²SCAN+rVV10 was typically 30 to 50% narrower than HSE06's, which may itself be too wide."], "caution": "Some of these results are doubtful; see the notes after them.", "values": {"formation_energy_eV_per_atom": -0.418, "energy_above_hull_meV_per_atom": 36, "cohesive_energy_eV_per_atom": 2.53, "band_gap_eV": 2.29, "gap_is_direct": false, "least_direct_gap_eV": 2.42, "density_g_per_cm3": 5.41, "volume_Å3_per_atom": 37.24, "magnetic_order": "none", "formation_energy_with_spin_orbit_eV_per_atom": -0.396, "band_gap_with_spin_orbit_eV": 2.2, "least_direct_gap_with_spin_orbit_eV": 2.34, "dimensions_of_bonding": 2, "is_polar": true, "nearest_neighbours_Å": {"Ga–Br": 2.31, "Ga–I": 2.52, "Au–I": 2.59}, "neighbours": {"Au": "3 I (2 at 2.59 and 1 at 3.26 Å, the nearest two 164° apart) and 1 Br at 3.42 Å [AuI₃Br, with angles of 80 to 164°; 1 more Br at 3.88 Å]", "Ga": "1 Br at 2.31 Å and 3 I (1 at 2.52, 1 at 2.62 and 1 at 2.63 Å) [GaBrI₃ tetrahedron, angles 103 to 116°]", "I1": "1 Au at 2.59 Å and 1 Ga at 2.62 Å (Au–I–Ga 93°)", "I2": "1 Au at 2.59 Å and 1 Ga at 2.63 Å (Au–I–Ga 94°)", "I3": "1 Ga at 2.52 Å and 1 Au at 3.26 Å (Ga–I–Au 111°)", "Br": "1 Ga at 2.31 Å and 1 Au at 3.42 Å (Ga–Br–Au 116°)"}, "shortest_distances_of_other_pairs_Å": {"Au–Ga": 3.78}, "lowest_mixture_of_other_formulas": [{"formula": "GaI3", "space_group": "P2_1/c", "share_of_atoms": 0.444, "formation_energy_eV_per_atom": -0.543, "structure_is_from": "the Materials Project"}, {"formula": "AuI3", "space_group": "P2_1/c", "share_of_atoms": 0.222, "formation_energy_eV_per_atom": -0.049, "structure_is_by_analogy": true}, {"formula": "GaBr3", "space_group": "P2_1/c", "share_of_atoms": 0.222, "formation_energy_eV_per_atom": -0.912, "structure_is_from": "the Materials Project"}, {"formula": "Au", "share_of_atoms": 0.111}], "energy_above_that_mixture_meV_per_atom": 36}, "structure": {"cell": {"a": 5.962, "b": 6.471, "c": 7.132, "alpha": 114.3, "beta": 112.38, "gamma": 93.96}, "sites": [["Au", "1a", 0, 0, 0], ["Ga", "1a", 0.8399, 0.3376, 0.6589], ["I", "1a", 0.2497, 0.6884, 0.9258], ["I", "1a", 0.7151, 0.2768, 0.9521], ["I", "1a", 0.9552, 0.9816, 0.435], ["Br", "1a", 0.5184, 0.4459, 0.4433]], "relaxed_in": "r²SCAN+rVV10", "before_relaxation": {"source": "a calculated one from the Open Quantum Materials Database", "space_group": "P1", "cell": {"a": 6.528, "b": 6.62, "c": 7.37, "alpha": 115.21, "beta": 115.24, "gamma": 90.4}, "sites": [["Au", "1a", 0, 0, 0], ["Ga", "1a", 0.8578, 0.3427, 0.5745], ["I", "1a", 0.2201, 0.6917, 0.8191], ["I", "1a", 0.7515, 0.2725, 0.853], ["I", "1a", 0.9743, 0.9774, 0.3552], ["Br", "1a", 0.5331, 0.4264, 0.3404]]}}, "notes_on_the_results": {"notes": ["DFT reaches this structure both by itself and after a learned potential has taken the relaxation's first steps. No distortion of lower symmetry was looked for, except any that an order of spins or orbitals brings, so the crystal may be unstable against one.", "The crystal's relaxation moved far from the starting structure.", "Through its 3 I and 1 Br, Au shares corners with 4 Ga. Through its 3 I and 1 Br, Ga shares corners with 4 Au.", "The strongest bonds, judged by their lengths, form layers, and the shortest contact between those is Au–Br at 3.42 Å.", "The formation energy is relative to fcc Au, α-Ga, solid I₂ and solid Br₂.", "No moments survive from a start with parallel spins.", "The band gap is indirect, from a point near k = (−0.33, 0.29, 0.5) to the zone-boundary point k = (0, 0, 0.5). The least direct gap lies at the zone-boundary point k = (0, 0, 0.5). Here k is in the reciprocal axes of the conventional cell."]}, "run_times": {"relaxation_and_ground_state": ["The learned potential PET-MAD, first guess at the structure, which DFT may not use (6 atoms): 24 s on 4 vCPUs (Intel Xeon).", "Our DFT code, r²SCAN+rVV10 single point, 3 runs (6 atoms): from 11 s (36 k-points) to 23 s (45 k-points, spin-polarised) on 4 vCPUs (Intel Xeon), summing to 56 s.", "Our DFT code, r²SCAN+rVV10 relaxation, 2 runs (6 atoms): 12 s (45 k-points, 11 steps) and 16 s (180 k-points, 5 steps) on 16 vCPUs (AMD EPYC).", "Our DFT code, r²SCAN+rVV10 relaxation, 2 runs (6 atoms): 21 s (36 k-points, 5 steps) and 38 s (3×3×3 k-mesh, 13 steps) on 4 vCPUs (Intel Xeon).", "Our DFT code, r²SCAN+rVV10 single point with band energies (6 atoms, 45 k-points, bands at 198 k-points): 8 s on 16 vCPUs (AMD EPYC).", "Our DFT code, r²SCAN+rVV10 single point with band energies (6 atoms, 45 k-points, bands at 22 k-points): 16 s on 4 vCPUs (Intel Xeon).", "Our DFT code, r²SCAN+rVV10+SOC single point with band energies (6 atoms, 36 k-points, bands at 12 k-points): 15 s on 16 vCPUs (Intel Xeon).", "Together these used 24 vCPU-minutes."]}}